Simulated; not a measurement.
{"fragment": "CH3CHCHC", "formula": "C4H5", "face": "W(110)", "about": "Part of a network of reactions for the thermal atomic layer deposition of W on itself. The slab was cut from the crystal at rev-vdW-DF2's lattice (a = 3.172 Å), and is 6.7 Å thick, with its lowest 50% of atoms held. In rev-vdW-DF2's tests of this slab with Cl, CO and an adatom, a finer k-mesh than the energies' moved an energy of adsorption by up to 0.04 eV (2.1%), a wider cell (where the site was the same) by 0.010 eV (0.5%), and more held layers by 0.02 eV (0.8%), where the percentages are of those energies' mean size.", "method": "Plane-wave PAW DFT. rev-vdW-DF2 made the structures and vibrations, from starts that learned potentials proposed, and r²SCAN+rVV10, optB88-vdW and RPBE are single points on those structures. optB88-vdW is close kin to rev-vdW-DF2, so their agreement shows little, and RPBE has no dispersion, so it binds large fragments too weakly. A star marks what is adsorbed. Each fragment is alone in its cell on a clean face, where a film that grows is crowded and rough. Energies are electronic, with no zero-point energy unless they say so. The slab is W64, with its lowest 32 atoms held, in a cell of 1.14 nm² by 25 Å, with a dipole correction. Its k-mesh is 3×3 for structures and 3×3 for energies, which are extrapolated from a Gaussian smearing of 0.2 eV. Each energy had a search for lower electronic states. rev-vdW-DF2's also tested for a magnet, and the other methods have spin only where it found one. Free molecules and solids were relaxed in rev-vdW-DF2 too, in cells and meshes of their own, and each method has one cutoff for them and the slab. Atoms count as bonded within 1.22 times the sum of their covalent radii plus 0.1 Å, and hollows of different stacking aren't told apart. Wavenumbers are with the slab held still, so by the reduced mass the stretch of a bond to one of its atoms is too low, by up to about half where that atom is much the lighter.", "search": "The learned potential PET-MAD relaxed 112 starts, which were made by docking it at random sites. It then tried 64 changes to the lowest. Another learned potential relaxed 144 more starts. DFT relaxed 5 of the proposed structures.", "known_errors": ["Against 9 binding energies of H, O and small molecules on Ru, Rh and Ir, derived from measurements, the mean absolute error was 0.33 eV (29% of the mean size) in rev-vdW-DF2, 0.49 (43%) in r²SCAN+rVV10, 0.33 (29%) in optB88-vdW and 0.29 (25%) in RPBE. In rev-vdW-DF2, all of them were too strong. RPBE's error is mostly that of NH₃ and two alkanes, which it binds too weakly or not at all. In rev-vdW-DF2, 7 differences between them of over 0.2 eV (0.61 on average) were 25% off, and 100% had the right sign. So rev-vdW-DF2 missed our pass mark (0.2 eV and 25%, with differences under 50% off and 85% right in sign). Trends between faces are barely tested. No measured case had a halogen, a precursor or a large ligand, or was on Mo or a compound.", "A random 75 early fragments were searched again, about three times as hard and from another seed. In rev-vdW-DF2 that found a state over 0.1 eV lower (3% of a mean formation energy) in 6 of them, by at most 0.8 eV. The larger ones among them had had about 50 to 65 starts on PET-MAD, where later ones have 112."], "formation_energy_eV": {"reaction": "4 CH4(g) → CH3CHCHC* + 5.5 H2(g)", "rev-vdW-DF2": 2.22, "r²SCAN+rVV10": 2.38, "optB88-vdW": 2.35, "RPBE": 3.68, "range": "1.46 eV, 55% of their mean size (0.16 eV without RPBE)", "signs": "agree"}, "in_rev-vdW-DF2": {"bonded": "C to 3 W; C to 1 W; C to 2 W; H to 1 W", "bonds_to_the_slab_Å": {"C1–W(s)": [2.1, 2.1, 2.23], "C2–W(s)": [2.26], "C4–W(s)": [2.35, 2.49], "H5–W(s)": [2.03]}, "own_bonds_Å": {"C1–C2": 1.42, "C2–H3": 1.1, "C2–C4": 1.45, "C4–H5": 1.16, "C4–C6": 1.51, "C6–H7": 1.1, "C6–H8": 1.1, "C6–H9": 1.13}, "bader_charge_e": -1.29, "bader_charges_e": {"C1": -0.89, "C2": -0.13, "H3": 0.05, "C4": -0.3, "H5": -0.04, "C6": 0.01, "H7": 0.04, "H8": 0.03, "H9": -0.05}, "work_function_eV": {"clean": 5.02, "with_it": 4.49}, "d_band_centre_of_the_bonded_atoms_when_clean_eV": 0.0, "largest_move_of_a_slab_atom_Å": 0.1, "wavenumbers_cm-1": "103 143 192 242 281 363 377 450 494 593 767 869 988 1001 1033 1141 1189 1267 1324 1365 1379 1456 2306 2631 2946 3018 3025", "poses_and_their_eV_above_it_on_the_structures_mesh": [["C to 3 W; C to 1 W; C to 2 W; H to 1 W", 0.0], ["C to 3 W; C to 1 W; C to 2 W", 0.05], ["C to 4 W; C to 2 W; C to 1 W", 0.24]], "structure_Å": "C1 0.00 0.00 1.37; C2 0.09 1.15 2.21; H3 0.90 1.29 2.93; C4 -0.88 2.20 1.98; H5 -1.95 1.76 2.02; C6 -0.78 3.47 2.80; H7 -1.58 3.52 3.56; H8 0.20 3.55 3.29; H9 -0.93 4.43 2.23; W(s) -1.42 -0.82 0.06; W(s) 0.40 1.76 0.06; W(s) 1.38 -0.89 0.06; W(s) -2.39 1.83 0.04"}, "run_times": ["a search for a fragment's poses with the learned potential PET-MAD (73 atoms): 368 s on 16 vCPUs (Intel Xeon).", "relaxations with a learned potential, and not DFT (73 atoms): 15 s on one shared H100.", "rev-vdW-DF2 relaxation of a slab, 6 runs (64 to 73 atoms): 78 to 1,511 s each on 16 vCPUs (AMD EPYC, Intel Xeon).", "rev-vdW-DF2 single point on a slab, with a search for lower electronic states, 3 runs (64 to 73 atoms): 122 to 322 s each on 16 vCPUs (AMD EPYC, Intel Xeon).", "r²SCAN+rVV10 single point on a slab, with a search for lower electronic states, 2 runs (64 to 73 atoms): 151 to 183 s each on 16 vCPUs (AMD EPYC).", "optB88-vdW single point on a slab, with a search for lower electronic states, 2 runs (64 to 73 atoms): 45 to 59 s each on 16 vCPUs (AMD EPYC).", "RPBE single point on a slab, with a search for lower electronic states, 2 runs (64 to 73 atoms): 29 to 40 s each on 16 vCPUs (AMD EPYC).", "rev-vdW-DF2 force constants of an adsorbate by finite differences in the DFT code, 2 runs (73 atoms): 675 to 840 s each on 16 vCPUs (AMD EPYC)."]}